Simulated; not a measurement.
{"formula": "Zr8Co2IrCu", "space_group": "C222", "property": "plasma frequency and Fermi velocity", "method": {"name": "r²SCAN", "program": "Our DFT code and BoltzTraP2 26.3.1", "known_error": "In our tests on 28 metals, its plasma frequencies missed the measured ones by 13% in the median and were mostly too high, most of all in the magnets Fe and FeSn, at 1.7 and 2.6 times the measured."}, "notes": ["BoltzTraP2 interpolated the bands from 1056 irreducible k-points. The sums over the Fermi surface are at 300 K, without spin–orbit coupling. The plasma frequency is Drude's, unscreened. All electrons are taken to have one mean free path λ, which isn't calculated. Correlations that make electrons heavier are left out.", "These are the figures of the magnetic order that is given, and can change much with that order.", "The remaining notes are on the crystal's structure and ground state.", "r²SCAN puts the magnetic metals Cr, Fe and Co too low in energy beside many of their compounds, so one that has been made can seem unstable, most of all where that element is among its competing phases.", "r²SCAN can give a metal moments that are too large, or that the real one lacks, and can choose the wrong order."], "structure": {"cell": {"a": 5.512, "b": 9.23, "c": 9.031}, "sites": [["Zr", "4k", 0.25, 0.25, 0.5778], ["Zr", "4k", 0.25, 0.25, 0.9181], ["Zr", "8l", 0.2471, 0.0839, 0.2477], ["Co", "2a", 0, 0, 0], ["Co", "2c", 0.5, 0, 0.5], ["Ir", "2b", 0, 0.5, 0], ["Cu", "2d", 0, 0, 0.5]], "relaxed_in": "r²SCAN", "starting_structure": "a calculated one, made by putting other elements into a structure from the Materials Project or the Crystallography Open Database and relaxing it with the learned potential PET-OMat"}, "values": {"plasma_frequency_eV": 2.28, "rms_fermi_velocity_1e5_m_per_s": 1.94, "resistivity_times_mean_free_path_1e-16_ohm_m2": 20.1, "lowest_plasma_frequency_eV": 2.04, "highest_plasma_frequency_eV": 2.43, "resistivity_times_mean_free_path_along_best_axis_1e-16_ohm_m2": 17.5, "resistivity_times_mean_free_path_along_worst_axis_1e-16_ohm_m2": 23.4, "spin_polarisation_of_current_percent": 3}, "ground_state": {"method": "r²SCAN", "program": "our DFT code", "energy_above_hull_meV_per_atom": 48, "magnetic_order": "ferrimagnetic"}, "repeats": [{"of": "a sum over the Fermi surface", "report": ["Fermi surface at 300 K, on the structure that our DFT code relaxed, by BoltzTraP2 on VASP's bands in r²SCAN without spin–orbit coupling.", "The plasma frequency is 2.42 eV along b, 2.34 along a and 2.04 along c, with a root mean square of 2.27. The root-mean-square velocity is 1.95 × 10⁵ m/s.", "With one mean free path for all electrons, the resistivity times that path is 17.7 × 10⁻¹⁶ Ω m² along b, 20.3 along a and 23.7 along c, with a harmonic mean of 20.3.", "The mean plasma frequency is 1.63 eV for the majority spin and 1.58 eV for the minority spin, which add in squares. In this sum the two have 0.50 and 0.50 states per eV and atom, with root-mean-square velocities of 1.99 and 1.91 × 10⁵ m/s. With one relaxation time, the current's spin polarisation is 4%, in favour of the majority spin.", "Each run chooses its own uniform k-mesh, which here has 7,128 points, so part of any difference from another run may be the mesh's."], "run_times": {"this_calculation": ["BoltzTraP2, band interpolation and Boltzmann transport, 4 runs (12 atoms): from 5 s (22 bands, 72 irreducible k-points) to 12 s (22 bands, 1,056 irreducible k-points) on 4 vCPUs, summing to 30 s."]}}], "notes_on_the_results": {"notes": ["The plasma frequency is 2.43 eV along b, 2.34 along a and 2.04 along c, with a root mean square of 2.28.", "The resistivity times λ is 17.5 × 10⁻¹⁶ Ω m² along b, 20.3 along a and 23.4 along c, with a harmonic mean of 20.1.", "The mean plasma frequency is 1.63 eV for the majority spin and 1.59 eV for the minority spin, which add in squares. In these sums the two spins have 0.51 and 0.50 states per eV and atom, with root-mean-square velocities of 1.96 and 1.92 × 10⁵ m/s. With one relaxation time, the current's spin polarisation is 3%, in favour of the majority spin."]}, "run_times": {"this_property": ["Our DFT code, r²SCAN single point with band energies, 9 runs (12 atoms, 384 k-points, spin-polarised): from 59 s (bands at 72 k-points) to 1.8 min (bands at 352 k-points) on 16 vCPUs (AMD EPYC), summing to 14 min.", "BoltzTraP2, band interpolation and Boltzmann transport, 4 runs (12 atoms): from 7 s (21 bands, 172 irreducible k-points) to 14 s (22 bands, 1,056 irreducible k-points) on 4 vCPUs (AMD EPYC), summing to 37 s.", "Together these used 3.7 vCPU-hours."]}}